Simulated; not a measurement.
{"formula": "La2AuAl2", "space_group": "C2/m", "property": "plasma frequency and Fermi velocity", "method": {"name": "r²SCAN", "program": "The DFT code and BoltzTraP2 26.3.1", "known_error": "In our tests on 28 metals, its plasma frequencies missed the measured ones by 13% in the median and were mostly too high, most of all in the magnets Fe and FeSn, at 1.7 and 2.6 times the measured."}, "notes": ["BoltzTraP2 interpolated the bands from 4942 irreducible k-points. The sums over the Fermi surface are at 300 K, without spin–orbit coupling. The plasma frequency is Drude's, unscreened. All electrons are taken to have one mean free path λ, which isn't calculated. Correlations that make electrons heavier are left out."], "structure": {"cell": {"a": 11.041, "b": 4.71, "c": 11.217, "beta": 118.29}, "sites": [["La", "4i", 0.0793, 0, 0.3883], ["La", "4i", 0.3167, 0, 0.8258], ["Au", "4i", 0.3805, 0, 0.1503], ["Al", "4i", 0.0913, 0, 0.9482], ["Al", "4i", 0.3774, 0, 0.3875]], "relaxed_in": "r²SCAN", "starting_structure": "a calculated one from the Alexandria database"}, "values": {"plasma_frequency_eV": 2.39, "rms_fermi_velocity_1e5_m_per_s": 2.72, "resistivity_times_mean_free_path_1e-16_ohm_m2": 25.8, "lowest_plasma_frequency_eV": 2.16, "highest_plasma_frequency_eV": 2.55, "resistivity_times_mean_free_path_along_best_axis_1e-16_ohm_m2": 21.5, "resistivity_times_mean_free_path_along_worst_axis_1e-16_ohm_m2": 31.5}, "ground_state": {"method": "r²SCAN", "program": "dft", "energy_above_hull_meV_per_atom": 55, "magnetic_order": "none"}, "notes_on_the_results": {"notes": ["The plasma frequency is 2.55 eV at 5° from [10−1], 2.45 along b and 2.16 at 4° from [101], with a root mean square of 2.39. On their own k-mesh, these sums have 0.76 states per eV and atom at the Fermi level.", "The resistivity times λ is 21.5 × 10⁻¹⁶ Ω m² at 19° from a, 26.2 along b and 31.5 at 19° from the normal to the ab plane, with a harmonic mean of 25.8."]}, "run_times": {"this_property": ["r²SCAN single point with band energies, 12 runs (10 atoms, 196 k-points): from 11 s (bands at 86 k-points) to 53 s (bands at 1,647 k-points) on 16 vCPUs (AMD EPYC), summing to 6.6 min.", "BoltzTraP2, band interpolation and Boltzmann transport, 4 runs (10 atoms, 7 bands): from 3 s (86 irreducible k-points) to 21 s (1,876 irreducible k-points) on 4 vCPUs, summing to 39 s.", "BoltzTraP2, band interpolation and Boltzmann transport (10 atoms, 7 bands, 4,942 irreducible k-points): 88 s on 32 vCPUs (AMD EPYC).", "Together these used 2.6 vCPU-hours."]}}